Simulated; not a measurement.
{"formula": "Y5PTe5", "space_group": "C2/m", "property": "surface energy and work function", "of": {"face": "(0 0 1)", "termination": "half a plane of Te, with Te at 1.31 Å and Y at 1.51 Å beneath it as cut"}, "method": {"name": "r²SCAN+rVV10 on a slab", "program": "dft", "known_error": "In our r²SCAN tests, work functions were 0.2 eV too low on average and up to 0.7 (37 faces of 16 crystals), and five elements' mean surface energies within 21% of measurement; compounds' are untested."}, "notes": ["The surface stress is rough: in our test on one face of a metal, it went from 0.8 to 1.9 N/m with the mesh and the thickness.", "The cut leaves half of one plane on each side, and a face that ends in a whole plane can have very different values.", "The cut breaks 9.8 Y–Te (2.99 to 3.15 Å) bonds per nm², for the two new faces together.", "The slab is bare and stoichiometric. A learned potential (PET-OMat) chose its cut and starting positions, from which r²SCAN+rVV10 relaxed it. A reconstruction may have been missed, and no other thickness was tried.", "The values leave out spin–orbit coupling."], "structure": {"cell": {"a": 13.502, "b": 6.052, "c": 8.5, "beta": 108.79}, "sites": [["Y", "2a", 0, 0, 0], ["Y", "4i", 0.3449, 0, 0.1562], ["Y", "4i", 0.3465, 0, 0.6872], ["P", "2b", 0, 0.5, 0], ["Te", "2d", 0, 0.5, 0.5], ["Te", "4i", 0.1627, 0, 0.8221], ["Te", "4i", 0.1714, 0, 0.3367]], "relaxed_in": "r²SCAN+rVV10", "starting_structure": "a calculated one from the Alexandria database", "slab": {"atoms": 44, "thickness_A": 16.1, "surface_cell": {"a": 7.4, "b": 11.31, "gamma": 102.5}}}, "values": {"surface_energy_J_per_m2": 0.72, "work_function_eV": 4.22, "tensile_surface_stress_averaged_over_directions_N_per_m": 0.6, "outer_atoms_move_out_from_slab_middle_A": {"Te": 0.07}}, "ground_state": {"method": "r²SCAN+rVV10", "program": "dft", "energy_above_hull_meV_per_atom": 30, "magnetic_order": "none"}, "notes_on_the_results": {"notes": ["Another cut of this face gives 0.77 J/m², as the mean of its two sides."]}, "run_times": {"this_property": ["The learned potential PET-OMat, first guess at the structure, which DFT may not use (11 atoms): 7 s on 4 vCPUs (Intel Xeon).", "The learned potential PET-OMat, screening and relaxations of candidate slabs, 3 runs (at most 112 atoms): from 36 s (1 face) to 3.8 min (15 faces) on 16 vCPUs (AMD EPYC), summing to 5.3 min.", "r²SCAN+rVV10 relaxation in a fixed cell, 4 runs (cell with vacuum): from 67 s (44 atoms, 15 k-points, 4 steps) to 2.1 min (44 atoms, 20 k-points, 5 steps) on 16 vCPUs (Intel Xeon), summing to 6.0 min.", "r²SCAN+rVV10 single point, 8 runs: from 64 s (22 atoms, 81 k-points, cell with vacuum) to 3.0 min (44 atoms, 40 k-points, cell with vacuum) on 16 vCPUs (Intel Xeon), summing to 13 min.", "Together these used 6.6 vCPU-hours.", "These runs were for 4 cuts of its faces together."]}}